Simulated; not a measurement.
{"formula": "LaInO3", "space_group": "Pnma", "property": "an insulator's quasiparticle gap, as photoemission measures it", "method": {"name": "G₀W₀, starting from the crystal as relaxed in r²SCAN", "program": "dft", "settings": {"start": "PBE"}, "as_run": ["G₀W₀ from PBE, by the DFT code, on the structure that r²SCAN relaxed in the DFT code, with the screening's full dependence on frequency and without spin–orbit coupling or phonons."], "by_quantity": ["band gap, least direct gap: G₀W₀ from PBE"], "in_general": "One step of many-body perturbation theory corrects a starting functional's band edges for screened exchange and correlation. Excitons, phonons and spin–orbit coupling, which usually lower absorption edges, are left out. Started from r²SCAN it averaged 0.1 eV above 24 simple solids' measured gaps, and started from HSE06 0.3, scattering by 0.2. From r²SCAN, shallow filled d levels left gaps too narrow, by 1.4 eV in CuCl and 0.5 in ZnO, probably partly because our basis is incomplete. The DFT code calculates the quasiparticle levels. Our own scripts extrapolate them in plane waves and k-points, interpolate the corrections onto the crystal's denser bands, and for heavy atoms may estimate spin–orbit coupling from its effect in r²SCAN.", "caveats": ["One step of GW depends on its start. From PBE it usually leaves gaps too narrow, most with shallow filled d levels, or where it more than doubles PBE's gap."]}, "notes": ["G₀W₀ from PBE, by the DFT code, on the structure that r²SCAN relaxed in the DFT code, with the screening's full dependence on frequency and without spin–orbit coupling or phonons."], "values": {"band_gap_by_G₀W₀_from_PBE_in_eV": 4.36, "least_direct_gap_by_G₀W₀_from_PBE_in_eV": 4.36, "excess_of_the_least_direct_gap_over_the_band_gap_by_G₀W₀_from_PBE_in_eV": 0}, "structure": {"cell": {"a": 5.95, "b": 8.251, "c": 5.735}, "sites": [["La", "4c", 0.0533, 0.25, 0.4845], ["In", "4a", 0, 0, 0], ["O", "4c", 0.4552, 0.25, 0.6129], ["O", "8d", 0.1983, 0.5597, 0.696]], "relaxed_in": "r²SCAN", "starting_structure": "a measured one from the Crystallography Open Database"}, "notes_on_the_results": {"notes": ["Band gap by G₀W₀: 4.36 eV, direct, at Γ. Other k-points, in another valley or along a flat band, lie so near an edge in energy that whether the gap is direct is too close to tell. Taken at face value, the valence band is 0.04 eV lower at a point near k = (0, 0.33, 0) than at Γ. Here k is in the reciprocal axes of the conventional cell.", "In PBE, G₀W₀'s two edge states lie 2.92 eV apart. With bare exact exchange in place of PBE's exchange and correlation they would lie 11.5 eV apart, so screening takes back 7.2 eV. The quasiparticles' weights Z are 0.76 at the top and 0.81 at the bottom.", "Convergence: 27 k-points, with the screening and the empty bands cut off at 100 eV, give an unconverged 4.09 eV. Extrapolating the mesh, from 8 and 27 points, changes that by −0.01 eV. Extrapolating the basis, by runs with harder PAW files and cutoffs of up to 260 eV on a coarser mesh, and by a remainder that is fitted to higher cutoffs in small cells, changes it by +0.27 eV. The numerical error is about ±0.07 eV, mostly from the basis.", "Spin–orbit coupling changes r²SCAN's gap by under 0.02 eV."], "on_the_method": {"caveats": ["The numerical error is about ±0.07 eV, mostly from the basis."], "uncertainty_of_the_calculation": {"band gap": "0.07 eV"}}}, "run_times": {"this_calculation": ["G₀W₀@PBE quasiparticle energies with their ground state, 4 runs (20 atoms): from 1.8 min (2 k-points, 723 bands, 100 eV screening cutoff) to 8.4 min (2 k-points, 1,455 bands, 165 eV screening cutoff) on 4 vCPUs (Intel Xeon), summing to 21 min.", "G₀W₀@PBE quasiparticle energies with their ground state, 2 runs (20 atoms): 7.6 min (2 k-points, 2,780 bands, 260 eV screening cutoff) and 10 min (3×3×3 k-mesh, 723 bands, 100 eV screening cutoff) on 16 vCPUs (AMD EPYC).", "r²SCAN single point with band energies (20 atoms, 36 k-points, bands at 8 k-points): 12 s on 4 vCPUs (AMD EPYC).", "r²SCAN+SOC single point with band energies (20 atoms, 36 k-points, with a search for the band edges over many further k-points): 24 s on 16 vCPUs (AMD EPYC).", "Together these used 6.2 vCPU-hours."]}}